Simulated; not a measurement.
{"formula": "BeSiAsP", "space_group": "Cc", "property": "point defect", "of": {"defect": "C on P's site"}, "method": {"name": "HSE06 supercell at one k-point, with the atoms held where r²SCAN left them after a search in PBEsol, and corrected for its size", "program": "VASP 6.6.1, with our DFT code for the band gap and the permittivities, and pydefect 0.10.1 for the correction", "known_error": "Only two deep acceptors' levels were checked, which were 0.06 and 0.13 eV deeper than measured."}, "notes": ["Charges from +1 to −1 were calculated, in a supercell of 48 atoms whose images lie 9.8 Å apart. There, at one mean-value k-point, away from Γ, VASP relaxed eight defect structures with PBEsol, and then, with r²SCAN, the best at each charge that the defect held. A relaxation stops, often at its first step in the second functional, once it is predicted to gain under 4 meV more in the first or 8 meV in the second, and that gain is counted. One that runs out of steps may have up to 50 meV left. The size correction (after Kumagai and Oba) uses a static permittivity of 10.1 to 10.5 by axis.", "Only the nearest neighbours are listed, so longer bonds may be left out.", "A shallow level's depth isn't the hybrid's own, since the model takes its mass and permittivity from the study in r²SCAN.", "The remaining notes are on the crystal's structure and ground state.", "The gap in r²SCAN is typically 20 to 30% too narrow, by our tests."], "caution": "Some of these results are doubtful; see the notes after them.", "structure": {"cell": {"a": 7.39, "b": 7.39, "c": 6.372, "beta": 125.22}, "sites": [["Be", "4a", 0, 0.133, 0], ["Si", "4a", 0.0134, 0.3807, 0.4999], ["As", "4a", 0.1241, 0.1164, 0.7501], ["P", "4a", 0.1392, 0.3685, 0.2499]], "relaxed_in": "r²SCAN", "starting_structure": "a calculated one from the Open Quantum Materials Database"}, "values": {"host_band_gap_eV": 1.71, "stable_charges": [0, -1], "transition_levels": [{"charges": "0/-1", "above_valence_band_eV": 0.05, "below_conduction_band_eV": 1.66, "kind": "shallow acceptor"}]}, "ground_state": {"method": "r²SCAN", "program": "our DFT code", "energy_above_hull_meV_per_atom": 4, "magnetic_order": "none"}, "notes_on_the_results": {"notes": ["VASP then ran HSE06 on two of the defect's structures and on the perfect cell, with the atoms held. Those are the states that were stable in r²SCAN or might become so, and the hybrid hasn't tested any other charge. The valence-band top is the perfect cell's highest level, moved by r²SCAN's step from its k-point to the true top, and the gap of 1.7 eV is HSE06's by our DFT code.", "As the Fermi level rises through the gap, the defect's charge goes from 0 to −1. (0/−1) is shallow: no deeper state of its hole was found, and a hydrogen-like model with a calculated band mass of 0.36 free-electron masses binds it by roughly 0.047 eV. No positive state was found to be stable in the gap.", "Counting from the valence-band top, the study from r²SCAN's energies, in the same gap, has (0/−1) shallow, about 0.047 eV from the valence-band top by a hydrogen-like model.", "At a charge of −1, it has 2 Be at 1.87 Å and 2 Si at 1.88 Å, where P had 2 Be at 2.18 Å and 2 Si at 2.26 Å.", "In HSE06 some of the charge is in a band at a charge of 0, so that state is left out.", "These further numbers aren't settled. A state at a charge of 0 isn't counted, since some of the charge is in a band. If it is counted, then by HSE06's own states, at 0 and −1, (0/−1) lies 0.22 eV above the valence-band top. The energy of so spread a hole depends on the cell. At its one k-point, the perfect crystal's highest filled level lies 0.22 eV below the valence-band top, and the hole gains up to 0.15 eV by exchange with itself."]}, "run_times": {"this_property": ["Our DFT code, r²SCAN single point (8 atoms, 75 k-points): 9 s on 4 vCPUs (AMD EPYC).", "Our DFT code, HSE06 single point with band energies, 2 runs (8 atoms, 5×5×5 k-mesh): 47 s (bands at 1 k-point) and 58 s (bands at 2 k-points) on 16 vCPUs (AMD EPYC).", "Our DFT code, r²SCAN single point with band energies (8 atoms, 128 k-points, bands at 4 k-points): 12 s on 4 vCPUs (AMD EPYC).", "Our DFT code, r²SCAN DFPT Γ-point phonons, permittivity and Born charges with their ground state (8 atoms, 147 k-points, 686-point k-mesh for the density and further k-points of its own for the field's response): 75 s on 16 vCPUs (AMD EPYC).", "pydefect, finite-size charge corrections, 8 runs: 2 to 3 s each on 4 vCPUs, summing to 20 s.", "Its runs, timed or not, include those on the perfect crystal, and the semilocal search for the defect's structures."]}}